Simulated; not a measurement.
{"formula": "Ca2Mg6Zn3", "space_group": "P-62m", "property": "electric field gradients and quadrupole couplings", "method": {"name": "r²SCAN", "program": "dft", "known_error": "In our tests on 74 crystals, 83 quadrupole couplings of various elements lay typically 10% from the measured ones, and within 25% four times in five, though small ones can be far off."}, "notes": ["The gradients are for atoms at rest. Vzz is the tensor's principal value of largest size. A coupling is the size of eQVzz/h, for the isotope's tabulated quadrupole moment Q (Stone, IAEA, INDC(NDS)-0833, 2021). A site's number counts its element's sites in the structure's order."], "caution": "Some of these results are doubtful; see the notes after them.", "structure": {"cell": {"a": 8.3, "c": 4.457}, "sites": [["Ca", "2c", "1/3", "2/3", 0], ["Mg", "3f", 0.21, 0, 0], ["Mg", "3g", 0.7137, 0, 0.5], ["Zn", "3g", 0.3897, 0, 0.5]], "relaxed_in": "r²SCAN", "starting_structure": "a calculated one from the Alexandria database"}, "values": {"sites": {"Ca": {"Vzz_1e21_V_per_m2": -0.11, "asymmetry": 0.0, "isotope": "43Ca", "quadrupole_coupling_size_MHz": 0.11, "highest_NQR_line_MHz": 0.024}, "Mg1": {"Vzz_1e21_V_per_m2": null}, "Mg2": {"Vzz_1e21_V_per_m2": -0.69, "asymmetry": 0.92, "isotope": "25Mg", "quadrupole_coupling_size_MHz": 3.34, "highest_NQR_line_MHz": 0.895}, "Zn": {"Vzz_1e21_V_per_m2": 1.28, "asymmetry": 0.46, "Vzz_axis": "at right angles to c", "isotope": "67Zn", "quadrupole_coupling_size_MHz": 3.79, "highest_NQR_line_MHz": 1.09}}}, "ground_state": {"method": "r²SCAN", "program": "dft", "energy_above_hull_meV_per_atom": 107, "magnetic_order": "none"}, "notes_on_the_results": {"notes": ["In 10²¹ V/m², Vzz comes out as +0.45 (asymmetry 0.49) at Mg1. That isn't given as a value, since it changes much with the k-points.", "At Zn, a coarser mesh of k-points changes the gradient by 21%.", "At Ca and Mg2, a coarser mesh of k-points may change the gradient by up to a quarter, or by 0.04 × 10²¹ V/m² where it is small.", "Where the asymmetry is near 1, Vzz's sign and axis say little."]}, "run_times": {"this_property": ["r²SCAN single point with electric field gradients (11 atoms, 896 k-points): 16 s on 16 vCPUs (Intel Xeon).", "r²SCAN single point with electric field gradients (11 atoms, 396 k-points): 25 s on 4 vCPUs (Intel Xeon).", "Together these used 5.9 vCPU-minutes."]}}